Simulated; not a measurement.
{"formula": "Bi2SiO5", "space_group": "Cmc2_1", "property": "point defect", "of": {"defect": "Sn on Bi's site"}, "method": {"name": "r²SCAN supercell at one k-point, searched from several starting structures in PBEsol, relaxed in VASP, given its energies by single points in our DFT code, corrected for its size, and set against HSE06's band edges", "program": "VASP 6.6.1 for the supercells' structures, with our DFT code for their energies, our DFT code for the band edges and the permittivity, and pydefect 0.10.1 for the correction", "known_error": "Twenty donors' levels were 0.15 eV from measured ones on average, but the seven deeper than 0.1 eV were 0.4 off and the worst 1.4; formation energies were 0.5 eV off for Schottky and Frenkel pairs, nearly all in halides, and a like calculation of neutral oxygen vacancies was 0.8 eV off. All those tests but the oxygen vacancies' had VASP's energies for the supercells, and not our DFT code's. The cells weren't relaxed again in our DFT code, which would usually change the energies only slightly. A capture's relaxation and emission peak are more sensitive to that."}, "notes": ["Charges from +1 to −1 were calculated, in a supercell of 64 atoms whose images lie 9.7 Å apart. There, at one mean-value k-point, away from Γ, VASP relaxed seven defect structures with PBEsol, and then, with r²SCAN, the best at each charge that the defect held. A relaxation stops, often at its first step in the second functional, once it is predicted to gain under 4 meV more in the first or 8 meV in the second, and that gain is counted. One that runs out of steps may have up to 50 meV left. The size correction (after Kumagai and Oba) uses a static permittivity of 16 to 46 by axis.", "Only the nearest neighbours are listed, so longer bonds may be left out. In such a compound of Bi, HSE06's gap may be too wide as well as too narrow, and the levels' depths err with it. The edges' error also passes into the formation energies of charged states, and of those with a shallow or localised carrier.", "The remaining notes are on the crystal's structure and ground state.", "With spin–orbit coupling a gap in r²SCAN is usually too narrow, so it needn't be nearer the real one than the gap without."], "structure": {"cell": {"a": 15.236, "b": 5.49, "c": 5.34}, "sites": [["Bi", "8b", 0.1654, 0.2186, 0], ["Si", "4a", 0, 0.3223, 0.4382], ["O", "4a", 0, 0.4777, 0.7036], ["O", "8b", 0.0909, 0.1741, 0.4179], ["O", "8b", 0.2512, 0.4864, 0.2248]], "relaxed_in": "r²SCAN", "starting_structure": "a calculated one from the Materials Project"}, "values": {"host_band_gap_eV": 4.02, "stable_charges": [1, -1], "further_charges_may_be_stable": true, "transition_levels": [{"charges": "+1/-1", "above_valence_band_eV": 2.24, "below_conduction_band_eV": 1.79}], "formation_energy_with_fermi_level_at_valence_band_top_eV": {"+1": -0.29, "0": 1.98, "-1": 4.18}, "formation_energy_with_fermi_level_in_mid_gap_eV": 1.72, "growth_for_these_energies": {"favours_the_defect": "most", "chemical_potentials_from_elements_at_0_K_eV": {"Sn": -1.4, "Bi": 0.0}, "in_equilibrium_with": ["the phases into which the crystal would decompose, in its place", "elemental Bi", "solid Bi₄Si₃O₁₂ from the Materials Project", "solid Bi₂Sn₂O₇ from OQMD"]}, "capture_of_a_carrier": {"charge_before": -1, "captures": "hole", "zero_phonon_line_eV": 2.21, "relaxation_energy_eV": 1.16, "mean_phonon_energy_meV": 46, "huang_rhys_factor": 25.2, "classical_barrier_to_nonradiative_capture_eV": 0.24, "emission_peak_if_radiative_eV": 1.05, "emission_width_at_300_K_eV": 0.64}}, "ground_state": {"method": "r²SCAN", "program": "our DFT code", "energy_above_hull_meV_per_atom": 11, "magnetic_order": "none"}, "notes_on_the_results": {"notes": ["Aligned by the mean electrostatic potential, HSE06's valence-band top lies 0.55 eV below r²SCAN's, and its conduction-band bottom 0.20 eV above r²SCAN's, whose gap is 3.27 eV with the supercell's settings. These values leave out spin–orbit coupling, which narrows the ground state's gap by 0.35 eV. Unless it is said below, a deep level stays put while those edges move, so its depth changes by that edge's shift.", "The formation energies and levels are from single points in our DFT code with r²SCAN, at the same k-point, on the structures that VASP relaxed: the perfect cell's and the defect's at charges of +1, 0 and −1. The elements' energies are our DFT code's too, as the chemical potentials are. The structures, the spins, the orbitals that decide which states count and the relaxation that follows a capture are VASP's. So are r²SCAN's own gap and band edges above, and the energy by which the perfect crystal traps a carrier, which therefore compares only roughly with the energies here.", "The level (+1/−1) takes more than one electron at once, but there the charge 0 lies 0.03 eV higher, so near that a negative U isn't shown.", "At a charge of −1, it has 6 O at 2.20 to 2.63 Å, where Bi had 6 O at 2.16 to 2.55 Å. At a charge of +1, it has 6 O at 2.04 to 2.28 Å, where Bi had 6 O at 2.16 to 2.55 Å, and lies 0.3 Å off the site.", "These energies put the crystal 11 meV per atom above its competing phases of other formulas, which is within the functional's error, so it is taken as level with them, which narrows the chemical potentials' range or fixes them.", "At a charge of −1 the defect can capture a hole from the valence-band top, which frees 2.21 eV. The atoms then move, by 3.9 amu^½ Å in mass-weighted distance, and give 1.16 eV to phonons, so the emission peaks at 1.05 eV. Of that relaxation, 0.38 eV is the correction for the cell's size, mostly for the ions' polarisation beyond it. The motion and its forces are only those within the cell. By the forces that set off that motion, the phonons' mean energy is 46 meV, and so the Huang–Rhys factor is 25. That makes the band 0.54 eV wide at half its height in the cold, and 0.64 eV at 300 K. The two states' parabolas cross 0.24 eV up, which is the classical barrier to capture without light. Any error in HSE06's gap passes into these energies. This capture is at the level (0/−1), 2.21 eV above the valence-band top and 1.82 eV below the conduction-band bottom. That isn't among the levels above, since the state at a charge of 0 misses being stable by 0.03 eV where it comes nearest. In that state, with one unpaired electron and 49% of the atoms' spin on one Sn, it has 6 O at 2.08 to 2.55 Å, where Bi had 6 O at 2.16 to 2.55 Å. Stiff modes rule the phonons' mean energy, so the Huang–Rhys factor is a lower bound. The hole is taken from its band's edge, though by this method it first traps itself in this crystal, by 0.32 eV, which would lower the zero-phonon line by as much. In our tests in GaN, this method's emission peaks were 0.15 to 0.9 eV too low.", "O₂ is taken as no richer than at 1000 K and 1 bar, and all else is at 0 K. With the Fermi level less than 0.29 eV above the valence-band top its energy is below zero, so it would form until it had pushed the Fermi level back.", "The remaining notes are on the crystal's structure and ground state.", "Without spin–orbit coupling, a wide gap in r²SCAN of an oxide of Bi is typically within about 10% of the measured edge of absorption."]}, "run_times": {"this_property": ["Our DFT code, HSE06 single point (16 atoms, 24 k-points): 20 s on 16 vCPUs (AMD EPYC).", "Our DFT code, r²SCAN single point with band energies (16 atoms, 100 k-points, bands at 4 k-points): 19 s on 4 vCPUs (AMD EPYC).", "Our DFT code, r²SCAN DFPT Γ-point phonons, permittivity and Born charges with their ground state (16 atoms, 36 k-points, 36-point k-mesh for the density and further k-points of its own for the field's response): 72 s on 4 vCPUs (AMD EPYC 9R05).", "Our DFT code, r²SCAN DFPT Γ-point phonons with their ground state (16 atoms, 200 k-points): 54 s on 16 vCPUs (AMD EPYC).", "pydefect, finite-size charge corrections, 7 runs: 2 to 4 s each on 4 vCPUs, summing to 16 s.", "Our DFT code, r²SCAN single point, 4 runs (64 atoms, 1 k-point): from 20 s to 41 s (spin-polarised) on 4 vCPUs (Intel Xeon), summing to 1.7 min.", "Its runs, timed or not, include those on the perfect crystal, and any on an element, but not those behind its hull of competing phases."]}}